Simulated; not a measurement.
{"formula": "BaSm2ZnO5", "space_group": "Pnma", "property": "relaxed structure and ground state", "method": {"name": "LDA", "program": "our DFT code", "in_general": "The crystal is relaxed with density functional theory in our DFT code, a plane-wave PAW code, using LDA, the local density approximation, with spin. DFT starts from a learned potential's guess (PET-MAD or PET-OMat) where that lies near the starting structure, and from the starting structure too where the guess goes far. A few collinear magnetic orders are tried wherever a moment survives, and the relaxation keeps the starting symmetry unless such an order lowers it. All this is at 0 K, for perfectly ordered crystals, without zero-point energy, spin–orbit coupling, a Hubbard U or long-range dispersion forces.", "caveats": ["Holding 4f in the core can leave false steps in formation energy against La and Lu, which keep it in the valence. We haven't measured them in LDA. A frozen 4f shell overstates the lanthanides' contraction. In our r²SCAN tests against measured cells, insulators' volumes were typically 2% too large with Pr or Nd and 1 to 2% too small with Dy to Tm, against 0.5% too large with Y, La or Lu.", "Its PAW files were made for PBE, and in tests two programs' LDA formation energies typically differed by 0.01 eV per atom, and by 0.02 in oxides.", "Our PAW files hold the 4f electrons of Sm in the core, as those of a trivalent ion, so its 4f moments and levels are left out unless a method treats that shell by name."]}, "notes": ["Sm is calculated as trivalent, with its 4f electrons held in the core, so their moment and levels are left out. Its PAW file is pslibrary's, regenerated by Quantum ESPRESSO 7.5's atomic code with an added f projector that was set by agreement with VASP.", "Holding 4f in the core can leave false steps in formation energy against La and Lu, which keep it in the valence. We haven't measured them in LDA. A frozen 4f shell overstates the lanthanides' contraction. In our r²SCAN tests against measured cells, insulators' volumes were typically 2% too large with Pr or Nd and 1 to 2% too small with Dy to Tm, against 0.5% too large with Y, La or Lu."], "values": {"volume_Å3_per_atom": 13.88, "density_g_per_cm3": 7.75, "formation_energy_eV_per_atom": -3.145, "band_gap_eV": 3.01, "least_direct_gap_eV": 3.01, "magnetic_order_without_4f_moments": "none"}, "structure": {"cell": {"a": 12.352, "b": 5.715, "c": 7.08}, "sites": [["Ba", "4c", 0.0979, 0.25, 0.0773], ["Sm", "4c", 0.2069, 0.25, 0.6199], ["Sm", "4c", 0.4249, 0.25, 0.8998], ["Zn", "4c", 0.3492, 0.25, 0.3096], ["O", "4c", 0.4014, 0.25, 0.5686], ["O", "8d", 0.0644, 0.5067, 0.6712], ["O", "8d", 0.2241, 0.0053, 0.3535]], "relaxed_in": "LDA", "starting_structure": "a measured one from the Crystallography Open Database", "before_relaxation": {"space_group": "Pnma", "cell": {"a": 12.588, "b": 5.812, "c": 7.204}, "sites": [["Ba", "4c", 0.0988, 0.25, 0.0754], ["Sm", "4c", 0.208, 0.25, 0.6186], ["Sm", "4c", 0.425, 0.25, 0.8965], ["Zn", "4c", 0.3501, 0.25, 0.311], ["O", "4c", 0.4004, 0.25, 0.5663], ["O", "8d", 0.0708, 0.5226, 0.6692], ["O", "8d", 0.2174, 0.002, 0.3566]]}}, "measured": ["Measured at an unlisted temperature: a = 12.588 Å, b = 5.812 Å and c = 7.204 Å (Kaduk et al., Journal of Research of the National Institute of Standards and Technology, 1999; COD 1521347). The relaxed volume is 5.2% smaller. In the measured cell, the relaxed fractional coordinates put every atom within 0.13 Å of its measured place."], "notes_on_the_results": {"notes": ["Relaxed BaSm₂ZnO₅: space group Pnma, 36 atoms in the primitive cell, 13.88 Å³ per atom, 7.75 g/cm³", "Neighbours: Ba has 11 O at 2.64 to 3.25 Å and 1 Zn at 3.17 Å. Sm1 and Sm2 have 7 O at 2.32 to 2.43 Å and 1 Zn at 2.81 to 3.05 Å. Zn has 5 O (1 at 1.94, 2 at 2.01 and 2 at 2.11 Å) and 2 Sm at 2.81 and 3.05 Å [ZnO₅ square pyramid]. O1 has 1 Zn at 1.94 Å, 2 Sm at 2.36 and 2.43 Å and 3 Ba (1 at 2.64 and 2 at 2.86 Å). O2 and O3 have 1 Zn at 2.01 to 2.11 Å, 3 Sm at 2.32 to 2.38 Å and 2 Ba at 2.87 to 3.25 Å. The shortest Sm–Sm distance is 3.34 Å, Ba–Sm 3.51 Å and Ba–Ba 3.90 Å.", "Formation energy: −3.145 eV per atom, from bcc Ba (space group Im-3m), rhombohedral Sm (space group R-3m), hcp Zn (space group P6_3/mmc) and O₂ molecules.", "Magnetism: no moments survive from a start with parallel spins. Sm's 4f moment is left out, since its 4f electrons are held in the core.", "Band gap (LDA): 3.01 eV, direct, at Γ."]}, "run_times": {"this_calculation": ["The learned potential PET-OMat, first guess at the structure, which DFT may not use (36 atoms): 8 s on 4 vCPUs (Intel Xeon).", "Our DFT code, LDA single point, 2 runs (36 atoms): 27 s (80 k-points) and 33 s (16 k-points, spin-polarised) on 4 vCPUs (AMD EPYC).", "Our DFT code, LDA relaxation (36 atoms, 16 k-points, 8 steps): 97 s on 4 vCPUs (AMD EPYC).", "Our DFT code, LDA single point with band energies (36 atoms, 24 k-points, bands at 58 k-points): 23 s on 16 vCPUs (AMD EPYC).", "Our DFT code, LDA single point with band energies, 3 runs (36 atoms, 24 k-points): from 20 s (bands at 6 k-points) to 27 s (bands at 15 k-points) on 4 vCPUs (AMD EPYC), summing to 72 s.", "Together these used 22 vCPU-minutes."]}}